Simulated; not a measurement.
{"formula": "BiZnInF6", "space_group": "P312", "property": "effective masses", "method": {"name": "r²SCAN without spin–orbit coupling or phonons, as the bare bands' conductivity masses, averaged over each edge's carriers at 300 K", "program": "The DFT code and BoltzTraP2 26.3.1", "known_error": "Without spin–orbit coupling, masses in compounds of Tl, Pb, Bi, Po or At can be far off, and in our tests on two lead chalcogenides were about four times the measured ones or more."}, "notes": ["A carrier's mass is the harmonic mean over directions.", "The distance to the next band is the least at one k-point, among the states within 0.1 eV of the edge.", "Spin–orbit coupling on its heavy atoms can change the masses markedly.", "Coordinates of k are in the reciprocal axes of the conventional cell.", "The remaining notes are on the crystal's structure and ground state.", "Without spin–orbit coupling, the gap in r²SCAN of a compound of Pb, Bi or Po can be far wider than the real one, as it is in PbTe and Bi₂Te₃.", "With spin–orbit coupling a gap in r²SCAN is usually too narrow, so it needn't be nearer the real one than the gap without."], "values": {"electron_mass_mₑ": 2.9, "electron_masses_by_direction_mₑ": {"in the ab plane": 5.0, "along c": 1.6}, "electron_density_of_states_mass_mₑ": 9.5, "effective_density_of_conduction_states_at_300_K_per_cm3": 7.4e+20, "conduction_bottom_at": "near k = (0.44, 0.11, 0.44)", "distance_to_the_next_conduction_band_eV": 0.4, "hole_mass_mₑ": 2.2, "hole_masses_by_direction_mₑ": {"in the ab plane": 2.6, "along c": 1.6}, "hole_density_of_states_mass_mₑ": 3.1, "effective_density_of_valence_states_at_300_K_per_cm3": 1.4e+20, "valence_top_at": "near k = (0.66, −0.33, 0.23)", "distance_to_the_next_valence_band_eV": 1.36}, "structure": {"cell": {"a": 5.84, "c": 5.622}, "sites": [["Bi", "1a", 0, 0, 0], ["Zn", "1c", "1/3", "2/3", 0], ["In", "1f", "2/3", "1/3", 0.5], ["F", "6l", 0.0571, 0.3625, 0.2019]], "relaxed_in": "r²SCAN", "starting_structure": "a calculated one from the Alexandria database"}, "ground_state": {"method": "r²SCAN", "program": "dft", "energy_above_hull_meV_per_atom": 178, "magnetic_order": "none"}, "run_times": {"this_property": ["r²SCAN single point with band energies, 3 runs (9 atoms, 4×4×4 k-mesh): from 11 s (bands at 1 k-point) to 24 s (bands at 105 k-points) on 4 vCPUs (AMD EPYC), summing to 56 s.", "r²SCAN single point with band energies, 3 runs (9 atoms, 4×4×4 k-mesh): from 12 s (bands at 270 k-points) to 17 s (bands at 320 k-points) on 16 vCPUs (AMD EPYC), summing to 45 s.", "BoltzTraP2, band interpolation and Boltzmann transport (9 atoms, 3 bands, 387 irreducible k-points): 7 s on 4 vCPUs (AMD EPYC).", "Together these used 16 vCPU-minutes."]}}